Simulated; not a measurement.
{"formula": "KCu2H3Se2O10", "space_group": "C2/m", "property": "dielectric response", "method": {"name": "r²SCAN finite displacements for the vibrations and the Born charges, by forces and Berry phases, and HSE06 perturbation theory for the electronic permittivity, at 0 K, in its magnetic order", "program": "dft", "known_error": "In our tests of this method on magnetic insulators in which HSE06 gave a value, most of them with a U, the electronic permittivity was typically 5% from the measured one (12 crystals, whose mean errors reached 10%), and the static one typically 7% (15, many measured at room temperature, whose mean errors reached 21%), but no tested crystal was molecular or hydrogen-bonded."}, "notes": ["Perturbation theory here doesn't take r²SCAN with spin, so the electronic permittivity is HSE06's, on the same structure.", "The indices and the reflectance, at normal incidence, hold well below the gap and above the vibrations, and the polarisability is by Clausius and Mossotti's relation. A single permittivity is a mean over directions, and the single index and the reflectance follow from the mean electronic permittivity. The principal indices are listed lowest first, and the birefringence is their spread.", "Tensors have x along a and y in the plane of a and b, and a Born tensor is that of the atom at its site's listed position, with a row for each direction of the field. An element's sites are numbered in the structure's order.", "The listed frequencies are harmonic, at Γ and transverse, with each degenerate set given once, and a negative one is imaginary. Stability away from Γ wasn't calculated.", "The remaining notes are on the crystal's structure and ground state.", "r²SCAN can choose the wrong magnetic order, or give one to a crystal that really has none."], "caution": "Some of these results are doubtful; see the notes after them.", "values": {"static_permittivity": null, "electronic_permittivity": 2.96, "ionic_permittivity": null, "refractive_index": 1.72, "principal_refractive_indices": [1.695, 1.697, 1.767], "birefringence": 0.072, "reflectance_below_the_gap": 0.07, "electronic_polarisability_Å3_per_formula_unit": 19.3, "static_permittivity_tensor": null, "electronic_permittivity_tensor": [[3.01, 0, 0.12], [0, 2.87, 0], [0.12, 0, 2.99]], "born_charges_e": [{"site": "K", "mean": 1.25, "tensor": [[1.24, 0, 0.03], [0, 1.27, 0], [0.09, 0, 1.25]]}, {"site": "Cu", "mean": 2.05, "tensor": [[2.1, -0.16, 0.13], [-0.07, 2.13, -0.65], [0.11, -0.13, 1.9]]}, {"site": "H1", "mean": 1.09, "tensor": [[2.56, 0, 1.11], [0, 0.22, 0], [0.59, 0, 0.48]]}, {"site": "H2", "mean": 0.54, "tensor": [[0.3, 0, -0.06], [0, 0.29, 0], [0.02, 0, 1.04]]}, {"site": "Se", "mean": 3.6, "tensor": [[3.86, 0, -0.17], [0, 3.48, 0], [0.28, 0, 3.45]]}, {"site": "O1", "mean": -1.4, "tensor": [[-1.96, 0, -0.23], [0, -1.25, 0], [-0.09, 0, -0.98]]}, {"site": "O2", "mean": -1.45, "tensor": [[-1.15, 0, -0.09], [0, -0.93, 0], [-0.23, 0, -2.28]]}, {"site": "O3", "mean": -1.49, "tensor": [[-2.04, 0, 0.66], [0, -1.09, 0], [0.37, 0, -1.33]]}, {"site": "O4", "mean": -1.51, "tensor": [[-1.5, 0.62, -0.4], [0.63, -1.69, 0.41], [-0.4, 0.3, -1.33]]}], "infrared_active_frequencies_cm-1": [-815, 57, 112, 122, 127, 149, 157, 163, 172, 194, 196, 243, 247, 301, 340, 352, 379, 380, 471, 496, 497, 802, 807, 832, 848, 880, 924, 1321, 1684, 3548], "permittivity_that_each_adds": null, "other_optical_frequencies_cm-1": [110, 117, 133, 154, 183, 213, 327, 346, 354, 355, 389, 458, 482, 630, 809, 819, 833, 877, 926, 1023, 3553], "highest_polar_longitudinal_frequency_cm-1": 3573}, "structure": {"cell": {"a": 9.129, "b": 6.422, "c": 7.897, "beta": 117.76}, "sites": [["K", "2a", 0, 0, 0], ["Cu", "4f", 0.25, 0.25, 0.5], ["H", "2c", 0, 0, 0.5], ["H", "4i", 0.197, 0, 0.7066], ["Se", "4i", 0.4229, 0, 0.2119], ["O", "4i", 0.1508, 0, 0.5673], ["O", "4i", 0.3024, 0, 0.9829], ["O", "4i", 0.3134, 0, 0.329], ["O", "8j", 0.0412, 0.2876, 0.2709]], "relaxed_in": "r²SCAN", "starting_structure": "a calculated one from the Materials Cloud three-dimensional crystals database, as copied in the data set Massive Atomic Diversity"}, "ground_state": {"method": "r²SCAN", "program": "dft", "energy_above_hull_meV_per_atom": 0, "magnetic_order": "ferromagnetic", "kind_of_order_is_decided_in_this_method": false}, "notes_on_the_results": {"notes": ["The static permittivity is too unsure to count as a result. A vibration at Γ is imaginary, at 815i cm⁻¹, so in r²SCAN the crystal would distort, unless zero-point motion or heat holds it. The ions' response holds only at a minimum. Moving the atoms along the vibration at 815i cm⁻¹ would lower the space group to Cm. From the electrons and the real vibrations alone, the static permittivity would be 7.43 along b, and from 5.53 to 6.76 in the plane of a and c, with a mean of 6.57. That leaves out a polar vibration that came out imaginary or at zero, so a real crystal's value may be far higher for a field along that vibration's dipole.", "The lowest optical vibration's kinetic energy is 87% H, and the highest one's 94% H.", "By site, the lowest vibration's kinetic energy is 85% H1.", "A proton lies in a short hydrogen bond, which harmonic vibrations describe poorly.", "Where the gap without exact exchange is narrow or closed, as it is here, HSE06's electronic permittivity can be far off.", "The structure's symmetry forbids piezoelectricity.", "For comparison, the crystal was relaxed again and calculated wholly in PBEsol, with a U of 7 eV on Cu. Its volume there is 0.4% smaller. Its gap on the k-mesh is then 1.95 eV. That gives a mean electronic permittivity of 3.45 and no firm static one, with the lowest vibration at 511i cm⁻¹. That relaxation, and any run in PBEsol with phonons or Berry phases, count in this record's times, but not in its values.", "The remaining notes are on the crystal's structure and ground state.", "The magnetic order is undecided, since the lowest states are too close to rank with confidence.", "Without a U, the gap in r²SCAN of a compound with moments on an open d shell can be several times too narrow."]}, "run_times": {"this_property": ["r²SCAN finite-difference Γ-point phonons with their ground state (18 atoms, 120 k-points, spin-polarised): 6.2 min on 16 vCPUs (AMD EPYC).", "r²SCAN single point with Berry-phase polarisation, 34 runs (18 atoms, 7×7×7 k-mesh, spin-polarised): 22 to 60 s each on 16 vCPUs, summing to 24 min.", "HSE06 single point (18 atoms, 45 k-points, spin-polarised): 50 s on 16 vCPUs (AMD EPYC).", "HSE06 DFPT permittivity and Born charges with their ground state (18 atoms, 45 k-points, further k-points of its own for the field's response, spin-polarised): 4.9 min on 32 vCPUs (AMD EPYC).", "PBEsol+U single point, 4 runs (18 atoms, spin-polarised): from 8 s (36 k-points, light settings) to 14 s (48 k-points) on 4 vCPUs (AMD EPYC), summing to 44 s.", "PBEsol+U single point (18 atoms, 192 k-points, spin-polarised): 16 s on 16 vCPUs (AMD EPYC).", "PBEsol+U search for the lowest filling of the orbitals, 2 runs (18 atoms, spin-polarised, light settings): 7 s (16 k-points) and 26 s (15 k-points) on 4 vCPUs (AMD EPYC).", "PBEsol+U relaxation (18 atoms, 48 k-points, spin-polarised, 7 steps): 12 s on 16 vCPUs (AMD EPYC).", "PBEsol+U single point with band energies, 3 runs (18 atoms, 192 k-points, spin-polarised): from 10 s (bands at 34 k-points) to 24 s (bands at 110 k-points) on 16 vCPUs (AMD EPYC), summing to 51 s.", "PBEsol+U DFPT Γ-point phonons, permittivity and Born charges with their ground state (18 atoms, 75 k-points, further k-points of its own for the field's response, spin-polarised): 73 s on 16 vCPUs (AMD EPYC).", "Together these used 12 vCPU-hours."]}}